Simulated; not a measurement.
{"formula": "Sr2Pd4Ga3Sb", "space_group": "P-4m2", "property": "plasma frequency and Fermi velocity", "method": {"name": "r²SCAN", "program": "The DFT code and BoltzTraP2 26.3.1", "known_error": "In our tests on 28 metals, its plasma frequencies missed the measured ones by 13% in the median and were mostly too high, most of all in the magnets Fe and FeSn, at 1.7 and 2.6 times the measured."}, "notes": ["BoltzTraP2 interpolated the bands from 252 irreducible k-points. The sums over the Fermi surface are at 300 K, without spin–orbit coupling. The plasma frequency is Drude's, unscreened. All electrons are taken to have one mean free path λ, which isn't calculated. Correlations that make electrons heavier are left out."], "values": {"plasma_frequency_eV": 4.28, "rms_fermi_velocity_1e5_m_per_s": 6.2, "resistivity_times_mean_free_path_1e-16_ohm_m2": 17.6, "lowest_plasma_frequency_eV": 2.68, "highest_plasma_frequency_eV": 4.89, "resistivity_times_mean_free_path_along_best_axis_1e-16_ohm_m2": 13.5, "resistivity_times_mean_free_path_along_worst_axis_1e-16_ohm_m2": 45.2}, "structure": {"cell": {"a": 4.502, "c": 10.253}, "sites": [["Sr", "2g", 0, 0.5, 0.2419], ["Pd", "1a", 0, 0, 0], ["Pd", "1b", 0.5, 0.5, 0], ["Pd", "2g", 0, 0.5, 0.6386], ["Ga", "1c", 0.5, 0.5, 0.5], ["Ga", "2g", 0, 0.5, 0.8853], ["Sb", "1d", 0, 0, 0.5]], "relaxed_in": "r²SCAN", "starting_structure": "a calculated one from the Alexandria database"}, "ground_state": {"method": "r²SCAN", "program": "dft", "energy_above_hull_meV_per_atom": 99, "magnetic_order": "none"}, "notes_on_the_results": {"notes": ["The plasma frequency is 4.89 eV in the ab plane and 2.68 along c, with a root mean square of 4.28. On their own k-mesh, these sums have 0.38 states per eV and atom at the Fermi level.", "The resistivity times λ is 13.5 × 10⁻¹⁶ Ω m² in the ab plane and 45.2 along c, with a harmonic mean of 17.6."]}, "run_times": {"this_property": ["r²SCAN single point with band energies (10 atoms, 216 k-points, bands at 50 k-points): 25 s on 4 vCPUs (AMD EPYC).", "r²SCAN single point with band energies, 4 runs (10 atoms, 216 k-points): from 13 s (bands at 105 k-points) to 38 s (bands at 320 k-points) on 16 vCPUs (AMD EPYC), summing to 1.7 min.", "BoltzTraP2, band interpolation and Boltzmann transport, 3 runs (10 atoms, 8 bands): from 5 s (105 irreducible k-points) to 6 s (50 irreducible k-points) on 4 vCPUs (AMD EPYC), summing to 16 s.", "Together these used 29 vCPU-minutes."]}}